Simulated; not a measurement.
{"formula": "C7H12AgNO3S", "space_group": "C2", "property": "one free layer's structure and bands, and the energy to peel it off the crystal", "method": {"name": "r²SCAN+rVV10, with HSE06 for the gap that is marked so", "program": "dft", "known_error": "In our tests its exfoliation energies lay within the wide scatter of measurements for three crystals and 35% under the one measurement for a fourth, the gaps of 11 monolayers were on average a fifth narrower than tunnelling spectra give on a substrate (which itself narrows them), and the ionisation energies of three dichalcogenides were within 0.15 eV of the usual values on a substrate, so that with the narrow gaps their affinities came out 0.4 to 0.6 eV too large, while wide-gap BN's ionisation energy was 1.5 eV too small. Those tests were all without HSE06."}, "notes": ["The layers touch through hydrogen atoms and may be held by hydrogen bonds, which hold none of the crystals in our tests.", "Here k is in the reciprocal vectors of the layer's cell.", "The layer's values leave out spin–orbit coupling.", "The shortest contact between the crystal's layers is H–H.", "The layer was relaxed with about 14 Å of vacuum between its images, keeping its symmetry, and wasn't tested for distortions or unstable vibrations. Its cell is converged to about 0.3% by its stress, with any steps made between relaxations in fixed cells.", "The space group and the ground state are the bulk crystal's, as are the sizes of the errors in the later notes, though their warnings about the method hold for the layer too.", "The remaining notes are on the crystal's structure and ground state.", "r²SCAN+rVV10 puts Cu's and Ag's filled d levels too high, so such a compound's gap is typically 0.6 to 1.1 eV too narrow, and can close."], "caution": "Some of these results are doubtful; see the notes after them.", "values": {"exfoliation_energy_meV_per_Å2": 8.9, "exfoliation_energy_meV_per_atom": 7, "exfoliation_energy_without_relaxing_the_layer_meV_per_Å2": 10.8, "layer_band_gap_eV": 3.62, "layer_gap_is_direct": true, "layer_valence_top_at": "k = (0, 0.5)", "layer_conduction_bottom_at": "k = (0, 0.5)", "layer_band_gap_hse06_eV": 4.61, "layer_ionisation_energy_eV": 4.67, "layer_electron_affinity_eV": 1.05, "layer_magnetic_order": "none", "layer_thickness_between_outermost_nuclei_Å": 14.32, "layer_strain_when_freed_percent": {"least": 0.3, "greatest": 0.5}, "layer_spacing_in_the_crystal_Å": 13.14, "shortest_contact_between_layers_Å": 2.34}, "structure": {"free_layer": {"layer_group_in_its_standard_setting": "p1", "cell": {"a": 4.761, "b": 8.328, "gamma": 106.61}, "columns": ["element", "x", "y", "height_Å"], "atoms": [["Ag", 0.099, 0.1871, -0.979], ["Ag", 0.2241, 0.4396, 0.977], ["C", 0.6644, 0.5849, -6.459], ["C", 0.8038, 0.6201, -5.097], ["C", 0.7309, 0.188, -3.856], ["C", 0.7225, 0.6455, -2.709], ["C", 0.8002, 0.8326, -2.36], ["C", 0.5315, 0.8962, -2.316], ["C", 0.4962, 0.5414, -1.727], ["C", 0.267, 0.0852, 1.728], ["C", 0.9473, 0.7304, 2.319], ["C", 0.2796, 0.7941, 2.365], ["C", 0.3886, 0.9812, 2.713], ["C", 0.8556, 0.4384, 3.856], ["C", 0.4945, 0.0072, 5.102], ["C", 0.3897, 0.0423, 6.463], ["O", 0.0724, 0.6494, -4.952], ["O", 0.2689, 0.4405, -2.185], ["O", 0.5622, 0.5681, -0.509], ["O", 0.3075, 0.0585, 0.511], ["O", 0.1396, 0.1859, 2.182], ["O", 0.7342, 0.9782, 4.959], ["N", 0.6205, 0.6147, -4.073], ["N", 0.3169, 0.0123, 4.076], ["H", 0.7884, 0.679, -7.158], ["H", 0.6823, 0.4635, -6.798], ["H", 0.4352, 0.5838, -6.452], ["H", 0.5385, 0.1637, -4.499], ["H", 0.4036, 0.5971, -4.258], ["H", 0.884, 0.1232, -4.23], ["H", 0.8422, 0.3217, -3.813], ["H", 0.3949, 0.8589, -3.206], ["H", 0.9556, 0.9012, -3.111], ["H", 0.9203, 0.6045, -2.603], ["H", 0.3989, 0.8486, -1.432], ["H", 0.9091, 0.8531, -1.386], ["H", 0.3684, 0.7736, 1.392], ["H", 0.8624, 0.778, 1.435], ["H", 0.6276, 0.0223, 2.61], ["H", 0.3662, 0.7256, 3.117], ["H", 0.8477, 0.7675, 3.209], ["H", 0.8331, 0.3047, 3.813], ["H", 0.0735, 0.5031, 4.231], ["H", 0.1174, 0.0297, 4.259], ["H", 0.6876, 0.4627, 4.5], ["H", 0.1625, 0.045, 6.451], ["H", 0.5309, 0.1627, 6.811], ["H", 0.4162, 0.9469, 7.158], ["S", 0.6208, 0.1226, -2.165], ["S", 0.8106, 0.504, 2.167]], "relaxed_in": "r²SCAN+rVV10"}, "bulk_crystal": {"cell": {"a": 15.913, "b": 4.738, "c": 14.056, "beta": 110.78}, "sites": [["Ag", "4c", 0.0384, -0.012, 0.4252], ["C", "4c", 0.016, 0.5915, 0.7874], ["C", "4c", 0.1635, 0.5748, 0.3374], ["C", "4c", 0.1618, 0.8829, 0.0045], ["C", "4c", 0.1899, 0.88, 0.3296], ["C", "4c", 0.1516, 0.2214, 0.6425], ["C", "4c", 0.1966, 1.0017, 0.1107], ["C", "4c", 0.2691, 0.9013, 0.2915], ["O", "4c", 0.1147, 0.0555, 0.6848], ["O", "4c", 0.1306, 0.2613, 0.5481], ["O", "4c", 0.1854, 0.254, 0.127], ["N", "4c", 0.2408, 0.8219, 0.1852], ["H", "4c", 0.0026, 0.7982, 0.8127], ["H", "4c", 0.0026, 0.4258, 0.834], ["H", "4c", 0.1039, 1.0066, 0.9592], ["H", "4c", 0.0859, 0.5828, 0.7924], ["H", "4c", 0.1336, 0.9962, 0.2759], ["H", "4c", 0.1642, 0.4508, 0.272], ["H", "4c", 0.1441, 0.6604, 0.0042], ["H", "4c", 0.2076, 0.982, 0.4038], ["H", "4c", 0.2092, 0.4767, 0.4067], ["H", "4c", 0.2132, 0.9027, -0.0301], ["H", "4c", 0.2073, 0.6202, 0.7012], ["H", "4c", 0.2413, 0.6131, 0.1687], ["S", "4c", 0.0524, 0.5354, 0.3443]], "relaxed_in": "r²SCAN+rVV10", "starting_structure": "a measured one from the Crystallography Open Database"}}, "ground_state": {"method": "r²SCAN+rVV10", "program": "dft", "energy_above_hull_meV_per_atom": 154, "magnetic_order": "none"}, "notes_on_the_results": {"notes": ["The layer changes its shape when it's freed, with atoms moving by up to 1.1 Å.", "Where the edges lie is less sure than the gap, since other valleys may come close.", "In HSE06, by the DFT code, at the same positions and without spin–orbit coupling, the layer's gap is 4.61 eV, direct or nearly so. The crystal's gap in HSE06 is 4.61 eV.", "The remaining notes are on the crystal's structure and ground state.", "The crystal's relaxation moved far from the starting structure."]}, "run_times": {"this_property": ["r²SCAN+rVV10 single point, 10 runs (50 atoms): from 19 s to 29 s (both of those: 45 k-points) on 16 vCPUs (AMD EPYC), summing to 3.5 min.", "r²SCAN+rVV10 relaxation in a fixed cell, 6 runs (50 atoms): from 47 s (15 k-points, cell with vacuum, 12 steps) to 2.8 min (15 k-points, cell with vacuum, 24 steps) on 16 vCPUs (AMD EPYC), summing to 7.3 min.", "r²SCAN+rVV10 single point with band energies, 3 runs (50 atoms, 15 k-points, cell with vacuum): from 30 s (bands at 15 k-points) to 66 s (bands at 62 k-points) on 16 vCPUs (AMD EPYC), summing to 2.2 min.", "HSE06 single point with band energies (50 atoms, 8 k-points, bands at 1 k-point, cell with vacuum): 57 s on 32 vCPUs (AMD EPYC).", "HSE06 single point with band energies (50 atoms, 16 k-points, bands at 1 k-point): 45 s on 16 vCPUs (AMD EPYC).", "Together these used 4.2 vCPU-hours."]}}